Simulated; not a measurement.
{"formula": "LiBr3", "space_group": "R-3m", "property": "spin–orbit splittings at the band edges", "method": {"name": "r²SCAN with spin–orbit coupling", "program": "dft", "known_error": "In our tests on 11 semiconductors with no atom heavier than tellurium, r²SCAN's split-off energies were typically 5% under the measured ones (in Carrier and Wei, arXiv:cond-mat/0403409), while its gaps are usually too narrow, and its spin splittings have had only one test against measurement (Sakano et al., arXiv:1205.3005)."}, "notes": ["The bands, and so the gap, were made self-consistent with spin–orbit coupling, with no atom moved.", "The crystal has an inversion, which with time reversal keeps every level twofold, so no band's spins are split.", "Coordinates of k are in the reciprocal axes of the conventional cell.", "The remaining notes are on the crystal's structure and ground state.", "The gap of a halide in r²SCAN+rVV10 is typically 25 to 35% too narrow, by our tests."], "structure": {"cell": {"a": 4.036, "c": 23.472}, "sites": [["Li", "3a", 0, 0, 0], ["Br", "3b", 0, 0, 0.5], ["Br", "6c", 0, 0, 0.3915]], "relaxed_in": "r²SCAN+rVV10", "starting_structure": "a calculated one from the Open Quantum Materials Database"}, "values": {"r²SCAN_gap_without_the_coupling_eV": 1.37, "r²SCAN_gap_with_the_coupling_eV": 1.2, "valence_top_at": "Γ", "conduction_bottom_at": "zone-boundary point k = (0, 0, 1.5)", "valence_spin_splitting_meV": 0, "valence_spin_splitting_coefficient_α_eV_Å": 0, "conduction_spin_splitting_meV": 0, "conduction_spin_splitting_coefficient_α_eV_Å": 0}, "ground_state": {"method": "r²SCAN+rVV10", "program": "dft", "energy_above_hull_meV_per_atom": 40, "magnetic_order": "none"}, "notes_on_the_results": {"notes": ["Without the coupling, neither edge is a threefold level that lies clear of the other bands, so no split-off energy is given.", "The remaining notes are on the crystal's structure and ground state.", "An estimate puts this formula's other structure higher. It rests on a stored DFT result in the DFT code's r²SCAN, shifted by a fit to the scale of the DFT code's r²SCAN+rVV10. Only the shift depends on a structure that a learned potential relaxed."]}, "run_times": {"this_property": ["r²SCAN single point, 2 runs (4 atoms): 6 s (100 k-points) and 7 s (392 k-points) on 4 vCPUs (Intel Xeon).", "r²SCAN single point with band energies, 2 runs (4 atoms, 100 k-points): 5 s (bands at 18 k-points) and 8 s (bands at 68 k-points) on 4 vCPUs (Intel Xeon).", "r²SCAN+SOC single point with band energies (4 atoms, 100 k-points, with a search for the band edges over many further k-points): 6 s on 16 vCPUs (Intel Xeon).", "Together these used 3.3 vCPU-minutes."]}}